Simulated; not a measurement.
{"series": "Loss of CNMe from Cu(CNMe)Z as a neutral molecule, in the gas", "what_changes": "the ligand Z, which stays", "about": "These values are gathered from the members' own records, and the series may have further members that aren't given here. A pair of members is compared in the methods that have both. The methods disagree on it if two put it in opposite orders, each by more than any stated margin, and it's otherwise too close to tell if one is within that margin. Signs are counted likewise. A percentage is null where the mean size is within the margin. Agreement between methods doesn't show that they're right.", "quantities": [{"quantity": "the reaction's enthalpy at 298 K, in kJ/mol", "methods_and_checks": ["Single points, in Gaussian bases, on PBE0-D3(BJ) structures, with shared vibrational and spin–orbit terms. CCSD(T) is in a triple-zeta basis, with MP2's correction to quadruple zeta. A member may never have been made. The check that follows covers only the members that are marked as within it. On 25 measured binding enthalpies of neutral ligands (mostly CO on transition metals, and amines and ethers on group 13), ωB97M-V is off by a mean of 13 kJ/mol (12%), and misses the marks that were set beforehand."], "members": [{"member": "CuCp(CNMe) (Z = Cp)", "note": "It's within the check. ωB97M-V's reaction energy is 34 kJ/mol below CCSD(T)'s 237 (both electronic), so the main value is unsure.", "ωB97M-V": 194.9, "PBE0-D3(BJ)": 221.2, "r²SCAN-D4": 265.4, "ωB97M(2)": 243.2, "CCSD(T)": 229.3}, {"member": "CuCl(CNMe) (Z = Cl)", "note": "It's within the check. ωB97M-V's reaction energy is 30 kJ/mol below CCSD(T)'s 238 (both electronic), so the main value is unsure.", "ωB97M-V": 201.6, "PBE0-D3(BJ)": 221.0, "r²SCAN-D4": 257.7, "ωB97M(2)": 242.0, "CCSD(T)": 231.7}, {"member": "Cu(acac)(CNMe) (Z = acac, acetylacetonato)", "note": "It's within the check.", "ωB97M-V": 158.8, "PBE0-D3(BJ)": 179.2, "r²SCAN-D4": 213.1, "ωB97M(2)": 191.5, "CCSD(T)": 174.3}, {"member": "Cu(hfac)(CNMe) (Z = hfac, hexafluoroacetylacetonato)", "note": "It's within the check.", "ωB97M-V": 176.7, "PBE0-D3(BJ)": 195.3, "r²SCAN-D4": 228.1, "ωB97M(2)": 208.4, "CCSD(T)": 192.0}, {"member": "Cu(nacnac)(CNMe) (Z = nacnac, N,N'-dimethyl-2,4-pentanediiminato)", "note": "It's within the check.", "ωB97M-V": 129.5, "PBE0-D3(BJ)": 148.3, "r²SCAN-D4": 178.0, "ωB97M(2)": 160.1, "CCSD(T)": 138.2}], "agreement": {"margin": 4.0, "all methods": {"on_each_member's_sign": {"agree": 5, "disagree": 0}, "on_each_pair's_order": {"agree": 9, "disagree": 1}}, "PBE0-D3(BJ) against ωB97M-V": {"on_each_member's_sign": {"agree": 5, "disagree": 0}, "on_each_pair's_order": {"agree": 9, "disagree": 0, "too_close_to_tell": 1}, "mean_difference": 20.7, "mean_absolute_difference_as_percent_of_the_mean_size": 12.0, "mean_absolute_difference_in_changes_between_members_as_percent_of_their_mean_size": 9.4}, "r²SCAN-D4 against ωB97M-V": {"on_each_member's_sign": {"agree": 5, "disagree": 0}, "on_each_pair's_order": {"agree": 9, "disagree": 1}, "mean_difference": 56.2, "mean_absolute_difference_as_percent_of_the_mean_size": 32.6, "mean_absolute_difference_in_changes_between_members_as_percent_of_their_mean_size": 27.0}, "ωB97M(2) against ωB97M-V": {"on_each_member's_sign": {"agree": 5, "disagree": 0}, "on_each_pair's_order": {"agree": 9, "disagree": 0, "too_close_to_tell": 1}, "mean_difference": 36.7, "mean_absolute_difference_as_percent_of_the_mean_size": 21.3, "mean_absolute_difference_in_changes_between_members_as_percent_of_their_mean_size": 24.5}, "CCSD(T) against ωB97M-V": {"on_each_member's_sign": {"agree": 5, "disagree": 0}, "on_each_pair's_order": {"agree": 9, "disagree": 0, "too_close_to_tell": 1}, "mean_difference": 20.8, "mean_absolute_difference_as_percent_of_the_mean_size": 12.1, "mean_absolute_difference_in_changes_between_members_as_percent_of_their_mean_size": 36.7}}}, {"quantity": "the length of the bond that breaks, in Å", "methods_and_checks": ["Relaxed in PBE0-D3(BJ), in the DFT code. On 33 measured gas-phase bond lengths, PBE0-D3(BJ) is off by a mean of 0.009 Å (0.5%), and passes the marks that were set beforehand."], "members": [{"member": "CuCp(CNMe) (Z = Cp)", "PBE0-D3(BJ)": 1.782}, {"member": "CuCl(CNMe) (Z = Cl)", "PBE0-D3(BJ)": 1.803}, {"member": "Cu(acac)(CNMe) (Z = acac, acetylacetonato)", "PBE0-D3(BJ)": 1.789}, {"member": "Cu(hfac)(CNMe) (Z = hfac, hexafluoroacetylacetonato)", "PBE0-D3(BJ)": 1.798}, {"member": "Cu(nacnac)(CNMe) (Z = nacnac, N,N'-dimethyl-2,4-pentanediiminato)", "PBE0-D3(BJ)": 1.796}]}]}